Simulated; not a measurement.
{"formula": "LaNi4Al", "space_group": "P-6m2", "property": "relaxed structure and formation energy", "method": {"name": "r²SCAN", "program": "dft", "known_error": "On alloys and other crystals with few anions or none in our tests, it missed measured formation enthalpies by 0.05 eV per atom and volumes by 1.5% on average. Its competing phases and elements may have used any of our builds. Put on one zero, their energies agreed within 0.13 meV per atom in nine of ten, but about one magnetic run in fifty ended in another state."}, "notes": ["A learned potential took the relaxation's first steps, and DFT finished it. No distortion of lower symmetry was looked for, except any that an order of spins or orbitals brings, so the crystal may be unstable against one.", "The hull is built from a list of measured and predicted phases of these elements, in the same method. Most of those were relaxed by a learned potential and then loosely by DFT, which in a few left the potential's cell as it was.", "In our tests the cohesive energies of 22 transition metals missed by 0.4 eV per atom on average, and a compound carries its elements' errors in proportion.", "The states at the Fermi level are averaged over about 0.1 eV.", "A label such as Ni1 counts that element's sites, in the structure's order.", "The formation energy is relative to double hcp La, ferromagnetic fcc Ni and fcc Al.", "The relaxed crystal is itself among the listed phases, one from the Materials Project."], "values": {"formation_energy_eV_per_atom": -0.366, "energy_above_hull_meV_per_atom": 53, "cohesive_energy_eV_per_atom": 4.72, "band_gap_eV": 0.0, "states_at_fermi_level_per_eV_per_atom": 0.59, "unenhanced_sommerfeld_coefficient_mJ_per_K2_per_mol_of_atoms": 1.4, "density_g_per_cm3": 7.53, "volume_Å3_per_atom": 14.73, "magnetic_order": "none", "dimensions_of_bonding": 3, "is_polar": false, "nearest_neighbours_Å": {"Ni–Ni": 2.41, "Ni–Al": 2.44, "La–Ni": 2.98}, "neighbours": {"La": "15 Ni (3 at 2.98 and 12 at 3.21 Å), 3 Al at 2.98 Å and 2 La at 3.84 Å", "Ni1": "6 Ni at 2.41 Å, 3 La at 2.98 Å and 3 Al at 2.98 Å", "Ni2": "6 Ni (2 at 2.41, 2 at 2.53 and 2 at 2.63 Å), 2 Al at 2.44 Å and 4 La at 3.21 Å [icosahedron]", "Al": "9 Ni (6 at 2.44 and 3 at 2.98 Å) and 3 La at 2.98 Å"}, "shortest_distances_of_other_pairs_Å": {"Al–Al": 3.84}, "lowest_mixture_of_other_formulas": [{"formula": "La7Ni16", "space_group": "I-42m", "share_of_atoms": 0.529, "formation_energy_eV_per_atom": -0.278, "structure_is_from": "the Materials Project"}, {"formula": "Ni5Al3", "space_group": "Cmmm", "share_of_atoms": 0.437, "formation_energy_eV_per_atom": -0.559, "structure_is_from": "the Materials Project"}, {"formula": "La2Ni9Al", "space_group": "Cmmm", "share_of_atoms": 0.035, "formation_energy_eV_per_atom": -0.323, "structure_is_from": "the Materials Project"}], "energy_above_that_mixture_meV_per_atom": 36}, "measured": ["Measured on LaNi4Al (P6/mmm): formation enthalpy -0.424 eV/atom (aluminum solution calorimetry).", "Measured on LaNi4Al (alloy, P6/mmm): formation enthalpy -283.2 kJ/mol (298.15 K, solution calorimetry in HCl).", "Measured on LaNi4Al (P6/mmm): formation enthalpy -246.8 kJ/mol (298 K)."], "structure": {"cell": {"a": 5.158, "c": 3.836}, "sites": [["La", "1a", 0, 0, 0], ["Ni", "1c", "1/3", "2/3", 0], ["Ni", "3k", 0.497, 0.503, 0.5], ["Al", "1e", "2/3", "1/3", 0]], "relaxed_in": "r²SCAN", "before_relaxation": {"source": "a calculated one from the Alexandria database", "space_group": "P-6m2", "cell": {"a": 5.191, "c": 3.881}, "sites": [["La", "1a", 0, 0, 0], ["Ni", "1c", "1/3", "2/3", 0], ["Ni", "3k", 0.4979, 0.5021, 0.5], ["Al", "1e", "2/3", "1/3", 0]]}}, "notes_on_the_results": {"notes": ["The crystal lies 53 meV per atom above another structure of this formula, one from the Materials Project in space group Cmmm. That structure has a formation energy of −0.419 eV per atom and 14.6 Å³ per atom, and is listed with 6 atoms in its primitive cell. On its own mesh of k-points, that structure's gap is zero in r²SCAN.", "No lower state came from starting with parallel spins."]}, "run_times": {"relaxation_and_ground_state": ["The learned potential PET-OMat, first guess at the structure, which DFT may not use (6 atoms): 9 s on 4 vCPUs (Intel Xeon).", "r²SCAN single point, 5 runs (6 atoms): from 8 s (441 k-points, light settings) to 14 s (1,300 k-points) on 4 vCPUs (Intel Xeon), summing to 61 s.", "r²SCAN relaxation (6 atoms, 490 k-points, 4 steps): 18 s on 4 vCPUs (Intel Xeon).", "r²SCAN single point with band energies (6 atoms, 640 k-points, bands at 213 k-points): 30 s on 4 vCPUs (Intel Xeon).", "Together these used 7.9 vCPU-minutes."]}}